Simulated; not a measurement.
{"formula": "Nb5Ru6Al", "space_group": "Immm", "property": "optical response and colour of a metal", "method": {"name": "r²SCAN", "program": "dft", "known_error": "In our tests on 21 metals, its reflectance near 633 nm missed the measured one by 4 percentage points in the median, but by 19 to 28 in copper, TiN and AuAl₂, and in an earlier test by 38 in VN."}, "notes": ["The spectrum is that of independent particles, without local fields or spin–orbit coupling. The free electrons' damping isn't calculated, but taken as 0.1 eV. The transitions between bands are smeared by 0.1 eV, and their lifetimes, which would smooth peaks and dips, are left out.", "A reflectance is a flat surface's at normal incidence, and the colour is that of its mirror reflection in daylight. They and ε are means over polarisations. The film is free-standing and has that mean ε, and the sunlight is AM1.5G. The sphere is far smaller than the wavelength, and a value for a range is a mean over photon energy.", "The lowest plasmon is taken as the first energy at which ε₁ rises through zero with an ε₂ under 2, or under 5 if that zero is sharp. The strongest peak of energy loss can lie far higher. Over 8 eV ε₁ often grazes zero, so the plasmon can be many eV wide, and another zero could have counted. Its energy hasn't been tested against measurement."], "values": {"unscreened_plasma_energy_of_free_electrons_eV": 3.89, "least_unscreened_plasma_energy_over_polarisations_eV": 2.56, "polarisation_of_plasmon_and_onset": "along b", "lowest_plasmon_eV": 14.73, "interband_onset_eV": null, "reflectance_percent": {"450 nm": 58, "550 nm": 59, "633 nm": 57, "650 nm": 57}, "permittivity_at_633_nm": {"ε1": 12, "ε2": 33}, "interband_ε2": {"0.5 eV": 63, "0.75 eV": 43, "1 eV": 33, "1.25 eV": 32, "1.5 eV": 31, "2 eV": 33, "3 eV": 27, "5 eV": 14}, "colour_CIELAB": {"L*": 81, "a*": -1, "b*": 1, "C*": 1}, "sunlight_absorbed_by_an_opaque_piece_percent": 40, "daylight_through_a_10_nm_film_percent": 13, "width_of_hyperbolic_range_eV": 0.0, "absorption_of_a_small_sphere_in_water_um2_per_um3": {"400 to 700 nm": 8.0, "700 to 1350 nm": 3.8}, "mean_interband_ε2_from_800_to_2500_nm": 38}, "structure": {"cell": {"a": 4.412, "b": 6.122, "c": 13.652}, "sites": [["Nb", "2a", 0, 0, 0], ["Nb", "4i", 0, 0, 0.3343], ["Nb", "4j", 0.5, 0, 0.1724], ["Ru", "4h", 0, 0.2498, 0.5], ["Ru", "8l", 0, 0.2514, 0.1567], ["Al", "2d", 0.5, 0, 0.5]], "relaxed_in": "r²SCAN", "starting_structure": "a calculated one from the Alexandria database"}, "ground_state": {"method": "r²SCAN", "program": "dft", "energy_above_hull_meV_per_atom": 65, "magnetic_order": "none"}, "notes_on_the_results": {"notes": ["The free electrons' plasma energy is 3.89 eV (4.2 along a, 4.6 along b and 2.6 along c). The plasmon is given for light polarised along b, where the crystal conducts best. That polarisation's ε₁ first rises through zero at 1.12 eV, but with an ε₂ of 31 that is too damped to count as a plasmon. The lowest zero that is sharp, or has little loss, is the plasmon at 14.73 eV.", "For light polarised along b, the ε₂ of the transitions between bands is already over 1 at 0.3 eV, the lowest energy that is looked at, so no onset is given. A clear window, in which it stays under 1 just above the plasmon, is looked for only where the plasmon lies under 5 eV.", "At 633 nm, depending on the polarisation, it reflects 59% along a, 58% along b and 55% along c, a contrast of 4 points.", "The absorption of a small sphere of it in water has no strong, clear peak between 0.5 and 5 eV, but rises to 33 μm² per μm³ by 5 eV. The sphere's plasmon needs ε₁ near −3.5 and a small ε₂.", "From 0.49 eV to 1.17 eV, ε₁ is negative for one polarisation and positive for another, and that is the widest of several such stretches. But to count as hyperbolic it has to be larger in size than ε₂ in both, and no such range is 0.05 eV wide. Within that stretch it comes nearest at 0.86 eV, where ε is −18 + 39i along a, −20 + 40i along b and 19 + 39i along c."]}, "run_times": {"this_property": ["r²SCAN single point with independent-particle optics (12 atoms, 320 k-points, 160-point k-mesh for the optics, 196 bands, k·p interpolation between the k-points): 2.7 min on 4 vCPUs (AMD EPYC)."]}}